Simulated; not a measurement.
{"formula": "Ca2PdPtSn4", "space_group": "Amm2", "property": "orbital make-up of the electronic states", "method": {"name": "r²SCAN, with Löwdin's projections of the states", "program": "our DFT code", "known_error": "In our tests on 61 crystals, our DFT code and VASP agreed within 0.05 eV on a centre and 1 point on a share nine times in ten, but another choice of orbitals often changes a share by 10 to 60% of itself, and typically moves a centre by 0.1 eV, or by 0.3 for an early metal's d and 0.7 for a metal's p."}, "notes": ["Our DFT code projects the states on free atoms' orbitals, made orthogonal by Löwdin's method, and our own script averages over energy, so counts and shares are approximate.", "A shell's centre is the mean energy of the middle 80% of its filled states, over all its element's atoms, and its marks are the means around their 10% and 90% points. Its count includes its share of the bonds, so a formally empty shell has one too.", "Energies are from the Fermi level, and states are counted down to −12 eV, or −17 for Sn 5s and Sn 5p. A shell may have gaps between its marks, so its centre is a mean and needn't be a level. Weight in a distant band can pull a mark far out, and the centre too.", "Densities of states are of both spins, and are converged to about 5%, except beside narrow peaks and in dips. Those at the Fermi level are averaged over about 0.1 eV, so beside a steep edge they take in its tail.", "The rest of the states lies in shells that aren't named, such as most elements' outer s, or in no orbital, as between the atoms. Most metals' empty p shells aren't projected on, so their neighbours' counts and shares take in part of that weight.", "The empty d shell of Ca is projected on for the shares, and not for the counts.", "The d shell of Ca is wide enough to take in part of the neighbours' states, so its weight at the Fermi level can be too high.", "These states are calculated without spin–orbit coupling, which would split Pt 5d and Sn 5p."], "structure": {"cell": {"a": 7.504, "b": 4.409, "c": 11.216}, "sites": [["Ca", "2a", 0, 0, 0], ["Ca", "2b", 0.5, 0, 0.1389], ["Pd", "2a", 0, 0, 0.2728], ["Pt", "2b", 0.5, 0, 0.866], ["Sn", "4c", 0.2052, 0, 0.7106], ["Sn", "4c", 0.2944, 0, 0.4258]], "relaxed_in": "r²SCAN", "starting_structure": "a calculated one from the Open Quantum Materials Database"}, "values": {"filled_shells": {"Pd 4d": {"electrons_per_atom": 9.4, "centre_eV": -3.66, "lower_mark_eV": -4.9, "upper_mark_eV": -2.3}, "Pt 5d": {"electrons_per_atom": 9.1, "centre_eV": -3.77, "lower_mark_eV": -5.3, "upper_mark_eV": -2.2}, "Sn 5s": {"electrons_per_atom": 1.6, "centre_eV": -7.55, "lower_mark_eV": -9.9, "upper_mark_eV": -2.1}, "Sn 5p": {"electrons_per_atom": 3.0, "centre_eV": -3.21, "lower_mark_eV": -6.8, "upper_mark_eV": -0.8}}, "states_at_the_fermi_level_per_eV_per_atom": 0.31, "mean_states_per_eV_per_atom_in_ranges_from_the_fermi_level": {"−1.5 to 0 eV": 0.37, "−0.3 to 0 eV": 0.3, "0 to 0.3 eV": 0.33, "0 to 1.5 eV": 0.4}, "shares_at_the_fermi_level_percent": {"Sn 5p": 46, "Ca 3d": 20, "Sn 5s": 12, "Pd 4d": 7, "Pt 5d": 7, "the rest": 9}, "states_at_the_fermi_level_per_eV_per_atom_of_its_element": {"Ca 3d": 0.24, "Pd 4d": 0.17, "Pt 5d": 0.17, "Sn 5s": 0.073, "Sn 5p": 0.28}}, "ground_state": {"method": "r²SCAN", "program": "our DFT code", "energy_above_hull_meV_per_atom": 5, "magnetic_order": "none"}, "notes_on_the_results": {"notes": ["Within 1.5 eV of the Fermi level the density of states, per eV and atom and averaged over about 0.1 eV, is highest (0.65) at +1.40 eV. Within 1.5 eV of the Fermi level it is lowest (0.27) at +0.55 eV."]}, "run_times": {"this_property": ["Our DFT code, r²SCAN single point with density of states, 2 runs (8 atoms, 405 k-points, 2,304-point k-mesh for the density of states): 46 to 53 s each on 16 vCPUs (AMD EPYC).", "Of these, the runs added for the analysis of the shells (methods run: r²SCAN) used 12 vCPU-minutes.", "Of these, the runs added for the analysis of the Fermi level (methods run: r²SCAN) used 14 vCPU-minutes.", "A calculation may also rest on runs that weren't added for it."]}}